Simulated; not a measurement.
{"formula": "CoSnSb", "space_group": "Pmn2_1", "property": "band gap", "method": {"name": "HSE06, without phonons or spin–orbit coupling", "program": "dft", "known_error": "In our tests HSE06 closed several narrow gaps, of up to 0.3 eV, and an optical one of 0.75 eV. A zero can also be false where the real crystal has a lower symmetry."}, "notes": ["The run keeps the crystal's symmetry, so it could miss a gap that needs orbitals or charges to order.", "The remaining notes are on the crystal's structure and ground state.", "r²SCAN puts the magnetic metals Cr, Fe and Co too low in energy beside many of their compounds, so one that has been made can seem unstable, most of all where that element is among its competing phases. r²SCAN puts grey tin, the reference for Sn, about 0.1 eV per atom too far below white tin, the metal (against the real difference in Mehl et al., arXiv:2010.07168). So a metal's formation energy can be about 0.1 eV too high for each Sn atom, as our fit to measured intermetallics also finds, with a wide scatter. That changes its energy above the hull only where elemental Sn is a competing phase.", "r²SCAN can give a metal moments that are too large, or that the real one lacks, and can choose the wrong order."], "values": {"band_gap_eV": 0.0, "sizes_of_the_largest_moments_within_atomic_spheres_μB": {"Co": 1.34}}, "structure": {"cell": {"a": 3.181, "b": 5.94, "c": 6.396}, "sites": [["Co", "2a", 0, 0.2374, 0], ["Sn", "2a", 0, 0.4516, 0.3553], ["Sb", "2a", 0, 0.0572, 0.6381]], "relaxed_in": "r²SCAN", "starting_structure": "a calculated one from the Alexandria database"}, "ground_state": {"method": "r²SCAN", "program": "dft", "energy_above_hull_meV_per_atom": 100, "band_gap_eV": 0.0, "band_gap_with_spin_orbit_eV": 0.0, "magnetic_order": "antiferromagnetic"}, "notes_on_the_results": {"notes": ["HSE06's result is from a start with a U on the d or f orbitals (but none in the result), which ends 4 meV per atom below the usual start, with no atom moved."]}, "run_times": {"this_property": ["HSE06 single point with band energies, 2 runs (12 atoms, 70 k-points, bands at 10 k-points, spin-polarised): 2.8 to 3.5 min each on 16 vCPUs (Intel Xeon).", "HSE06 single point (12 atoms, 70 k-points, spin-polarised): 1.7 min on 16 vCPUs (Intel Xeon).", "Together these used 2.1 vCPU-hours."]}}